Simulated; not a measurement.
{"formula": "MgFeSi2O6", "space_group": "C2/c", "property": "altermagnetism and spin splitting", "method": {"name": "r²SCAN+U (U = 2.5 eV on Fe)", "program": "dft", "known_error": "Its classing of a given order agreed with a second analysis for all 137 antiferromagnets in our tests, so it is as sure as the calculated order and structure."}, "notes": ["The remaining notes are on the crystal's structure and ground state.", "In our tests on oxides, the gap in r²SCAN with a U missed measured ones by 0.5 eV on average, and was about as often too wide as too narrow.", "r²SCAN+U can choose the wrong magnetic order, or give one to a crystal that really has none."], "structure": {"cell": {"a": 10.073, "b": 8.881, "c": 5.358, "beta": 112.02}, "sites": [["Mg", "4e", 0, 0.2385, 0.25], ["Fe", "4e", 0, 0.5969, 0.25], ["Si", "8f", 0.2063, 0.0883, 0.6959], ["O", "8f", 0.1184, 0.2418, 0.6494], ["O", "8f", 0.121, 0.404, 0.1765], ["O", "8f", 0.1523, 0.0288, 0.3779]], "relaxed_in": "r²SCAN+U (U = 2.5 eV on Fe)", "starting_structure": "a calculated one from the Alexandria database"}, "values": {"is_altermagnet": false, "largest_spin_moment_within_a_sphere_μB": 3.46}, "ground_state": {"method": "r²SCAN+U", "program": "dft", "energy_above_hull_meV_per_atom": 32, "magnetic_order": "antiferromagnetic"}, "notes_on_the_results": {"notes": ["In the calculated order, spins are parallel out to 5.36 Å, and opposed in all of the Fe–Fe pairs at 5.46 Å and in all at 6.71 Å. The real crystal's pattern can be another.", "It isn't an altermagnet, since a translation takes one spin's atoms to the other's, which makes the two spins' bands the same at every k-point. None of the orders that were searched is one.", "The remaining notes are on the crystal's structure and ground state.", "The crystal lies 32 meV per atom above another structure of this formula, one from the Materials Project in space group Pbca."]}}